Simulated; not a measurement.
{"title": "Si₂H₆(g) → SiH₃* + SiH₃*, at whichever two nearby dimer atoms give the lowest path (bare Ge and bare Ge) on Ge(001)-2×1, strained by −3.0% in its plane", "sort": "dissociative adsorption", "process": "epitaxy on Ge from the vapour, or its doping, pretreatment or contamination", "equation": "Si₂H₆(g) → SiH₃* + SiH₃*", "surface": "Ge(001)-2×1, strained by −3.0% in its plane: rows of dimers, eight to a cell. It is clean. The site is whichever two nearby dimer atoms give the lowest path (Ge and Ge), which are bare. In the equation, * marks a group on the surface.", "molecules": ["disilane"], "series": [{"series": "dissociative adsorption, as the strain changes (reaction: Si₂H₆(g) → SiH₃* + SiH₃*; crystal: Ge; face: (001)-2×1; cover of the other sites: none; at whichever two nearby dimer atoms give the lowest path (bare Ge and bare Ge))", "what_changes": "the strain", "here": "strained by −3.0% in its plane"}, {"series": "dissociative adsorption, as the crystal changes (reaction: Si₂H₆(g) → SiH₃* + SiH₃*; face: (001)-2×1; cover of the other sites: none; site: whichever two nearby dimer atoms give the lowest path; strain: strained by −3.0% in its plane)", "what_changes": "the crystal", "here": "Ge, at whichever two nearby dimer atoms give the lowest path (bare Ge and bare Ge)"}, {"series": "dissociative adsorption, as the reaction changes (crystal: Ge; face: (001)-2×1; cover of the other sites: none; strain: strained by −3.0% in its plane; at whichever two nearby dimer atoms give the lowest path (bare Ge and bare Ge))", "what_changes": "the reaction", "here": "Si₂H₆(g) → SiH₃* + SiH₃*"}], "method": {"slab": "The slab has 7 atomic layers, and was built, before its strain, at the bulk's r²SCAN+rVV10 lattice constants. Its lowest two layers are held, as is the underside's ending of H. The top's reconstruction and cover were chosen, and weren't tested against others. For this record DFT relaxed all but the 64 held atoms of the slab's 144 (Ge₁₁₂H₃₂), in a periodic cell of 15.52 by 15.52 Å at 90° (2.41 nm²) that is 27.5 Å high.", "dft": "Plane-wave PAW DFT in our DFT code, with a cutoff of 510 eV (around which the plane waves fade out), the single k-point (0.25, 0.25), Gaussian smearing of 0.02 eV and a dipole correction. Each gas is one molecule in a box, at the same cutoff. Structures were converged on r²SCAN+rVV10's own forces, to 0.03 eV/Å unless a doubt says otherwise, by our optimiser, in which a learned potential only chooses the next point. Each energy is then a single point with a search for lower electronic states, magnetic ones included. The values in HSE06-D3(BJ), rev-vdW-DF2 and RPBE are such single points on r²SCAN+rVV10's structures, and not those methods' own minima or saddles. RPBE has no dispersion term, so can put a state that dispersion binds, as it does a large adsorbed molecule, far too high.", "search": "Paths were searched with the potential PET-MAD (PET-MAD-S 1.6, learned from r²SCAN without spin), with D3(BJ) added. From 10 choices of reacting atoms it relaxed 112 poses with the bonds half made, tried to climb from 22 of them to saddles, and drove the bonds from 10 other starts, and found 3 paths, repeats included. The choices were of these sorts: the two halves go to the two atoms of one dimer; the two halves go to neighbouring atoms of two dimers in one row; the two halves go to facing atoms of two dimer rows; the two halves go to opposite ends of two neighbouring dimers. 3 of the lowest paths were then tried in DFT. The record gives one that runs downhill from the gas if there is one, and otherwise the lowest, preferring those without side reactions. Each saddle has a negative curvature in DFT, and was followed down on both sides. A lower path, or another reaction altogether, may exist. Any barrier between the gas and the path's start wasn't searched for in DFT.", "zero_point_terms": "They are harmonic, from the vibrations of 14 atoms at and around the reacting bonds, with all the others held. Each is for r²SCAN+rVV10's own states, and needn't suit a method whose value is between others.", "warnings": "The optimiser's points go through the program's interface for dynamics, which can warn of a trajectory's energy whenever the search jumps to an unrelated structure. A real change of electronic state at a given structure shows against its single point, and is then listed as a doubt."}, "known_errors": ["This sort of step missed our check against measurements. Against 3 measured activation energies of hydrides' and HCl's sticking on Si(001) and Ge(001), with zero-point terms added and the lowest of our mechanisms for each, r²SCAN+rVV10 was off by 0.33 eV on average (98% of their mean size), and too low in each. On the same structures the error was 0.26 eV (77%) in HSE06-D3(BJ), 0.21 eV (62%) in rev-vdW-DF2, 0.19 eV (57%) in RPBE. An apparent activation energy of sticking is only a rough measure of the saddle's energy from the gas.", "In 94 random steps of this kind, a second search with two to four times the tries found a path more than 0.1 eV lower, or one with no barrier, in 6, where barriers averaged 1.0 eV. Six slower ones hadn't ended, and neither search can find a mechanism that wasn't among its routes.", "On our structures, mostly of non-metals, VASP's single points repeated 133 of r²SCAN+rVV10's barriers to 0.008 eV on average (1% of their mean size), and 159 reaction energies to 0.012 eV (1%). A finer k-mesh moved such values by under 0.01 eV on average (under 1%), and by 0.17 eV at most.", "Energies are electronic ones, extrapolated to no smearing, with no zero-point, thermal or entropy terms and no spin–orbit coupling. They hold for this slab and coverage, and the slab's size wasn't varied for this case."], "doubts": ["Some of these results are doubtful; see the notes after them."], "reacting_bonds": {"site_and_mechanism": "the two halves go to the two atoms of one dimer", "bonds_to_form": ["Si145–Ge11", "Si146–Ge12"], "bonds_to_break": ["Si145–Si146"]}, "outcome": "One saddle was found on the path.", "values": [{"quantity": "barrier", "definition": "The energy of the saddle less that of the adsorbed complex. The path itself starts 0.08 eV above the latter, and no barrier between those two was calculated.", "eV": null}, {"quantity": "saddle's energy from the gas", "definition": "The energy of the saddle less that of the reactants apart. It's negative where the saddle lies below the gas's level.", "eV": null}, {"quantity": "reverse barrier", "definition": "The energy of the saddle less that of the path's end.", "eV": null}, {"quantity": "largest rise", "definition": "Each method's own largest rise from one state to a later one, between the reactants and the products, among the states that it calculated. In r²SCAN+rVV10 it's from the adsorbed complex to the saddle.", "eV": null}, {"quantity": "adsorption energy", "definition": "The energy of the adsorbed complex less that of the reactants apart. It's negative where the gas binds, before it reacts. Only places near the reacting sites were searched.", "eV": {"r²SCAN+rVV10": -0.54, "HSE06-D3(BJ)": -0.73, "rev-vdW-DF2": -0.45, "RPBE": 0.23}, "agreement": "The slab's 3 methods with dispersion agree on the sign, and span 0.28 eV, or 52% of r²SCAN+rVV10's value. RPBE, without dispersion, has the opposite sign to r²SCAN+rVV10.", "zero_point_term_to_add_eV": {"r²SCAN+rVV10": 0.01}}, {"quantity": "reaction energy", "definition": "The energy of the path's end less that of the reactants apart. It's negative where the step releases energy. The product is the minimum in which this path ends, and may not be the lowest.", "eV": {"r²SCAN+rVV10": -1.94, "HSE06-D3(BJ)": -2.11, "rev-vdW-DF2": -1.57, "RPBE": -0.97}, "agreement": "The slab's 3 methods with dispersion agree on the sign, and span 0.54 eV, or 28% of r²SCAN+rVV10's value. RPBE, without dispersion, has the same sign as r²SCAN+rVV10.", "zero_point_term_to_add_eV": {"r²SCAN+rVV10": 0.04}}], "notes": ["A separate search over sites and conformers found no product of this equation alone that lies more than 0.05 eV below this path's.", "No rate is given, since the barrier or the vibrations that were calculated don't support one."], "states": {"about": "All of these are r²SCAN+rVV10's, unless a key names another method. An atom's number is its place in the cell, and a bonded neighbour is any atom within about 1.3 times the sum of the covalent radii, which at a saddle can be a mere contact. Energies count from the surface before the step, with any arriving gas far away. An imaginary wavenumber is from DFT's curvature along a direction that the optimiser's model gave, so its size is a lower limit. Stiff vibrations are the harmonic ones above 1300 cm⁻¹, of the atoms around the reacting bonds alone. Bader's charges are left out where their basins were doubtful, and on a slab with covalent bonds between like atoms, where their signs can mislead. Löwdin's are on another scale, and are too positive by the electrons that their orbitals miss, as their mean shows. A slab's gap and edges are those of the whole thin slab at its k-points, surface states and underside included, so they aren't the material's own. Those points omit Γ, so they can overstate even the slab's gap, and serve only to compare states. Where a molecule has no bound empty level, its LUMO is a state of its box. The dipole is the whole cell's, and is positive where its positive end is on top.", "in_order": [{"state": "the surface before the step", "is": "a minimum", "bonded_neighbours_Å": {"Ge11": "Ge27 2.41, Ge23 2.41, Ge12 2.52", "Ge12": "Ge24 2.50, Ge28 2.50, Ge11 2.52"}, "loewdin_charges_e": {"Ge11": 0.21, "Ge12": -0.09, "mean of all atoms": 0.03}, "gap_eV": {"r²SCAN+rVV10": 0.78, "HSE06-D3(BJ)": 1.16}, "band_edges_from_the_vacuum_eV": {"r²SCAN+rVV10": {"highest_filled": -5.02, "lowest_empty": -4.24}, "HSE06-D3(BJ)": {"highest_filled": -5.12, "lowest_empty": -3.97}}, "dipole_e_Å": -0.09}, {"state": "the arriving gas", "is": "a molecule of Si₂H₆", "lengths_Å": {"Si145–Si146": 2.34}, "stiff_vibrations_per_cm": [2209, 2214, 2215, 2216, 2224, 2225], "bonded_neighbours_Å": {"Si145": "H150 1.48, H151 1.48, H152 1.48, Si146 2.34", "Si146": "H149 1.48, H148 1.48, H147 1.48, Si145 2.34"}, "loewdin_charges_e": {"Si145": 0.4, "Si146": 0.4, "mean of all atoms": 0.05}, "homo_lumo_gap_eV": {"r²SCAN+rVV10": 7.19, "HSE06-D3(BJ)": 7.45}}, {"state": "the adsorbed complex", "is": "a minimum off the path, the lowest that was found with the gas whole, which may lie at another site", "energy_eV": -0.54, "lengths_Å": {"Si145–Si146": 2.34, "H152–Ge14": 1.95, "Si145–Ge14": 3.32}, "stiff_vibrations_per_cm": [1907, 2205, 2214, 2221, 2222, 2240], "bonded_neighbours_Å": {"Ge14": "H152 1.95, Ge26 2.43, Ge30 2.43, Ge13 2.55", "Si145": "H151 1.48, H150 1.48, H152 1.53, Si146 2.34", "Si146": "H148 1.48, H147 1.48, H149 1.48, Si145 2.34", "H152": "Si145 1.53, Ge14 1.95"}, "loewdin_charges_e": {"Ge14": 0.19, "Si145": 0.47, "Si146": 0.39, "H152": -0.09, "mean of all atoms": 0.03}, "gap_eV": {"r²SCAN+rVV10": 0.79, "HSE06-D3(BJ)": 1.17}, "dipole_e_Å": 0.17, "other_bonds_since_the_reactants": "Ge14–H152 formed"}, {"state": "the path's start", "is": "a minimum", "energy_eV": -0.47, "lengths_Å": {"Si145–Ge11": 3.15, "Si146–Ge12": 3.71, "Si145–Si146": 2.35}, "other_bonds_since_the_reactants": "Ge11–H150 formed"}, {"state": "the saddle", "is": "a saddle", "energy_eV": 0.44, "lengths_Å": {"Si145–Ge11": 2.66, "Si146–Ge12": 2.53, "Si145–Si146": 2.58}, "angles_deg": {"Si146–Si145–Ge11": 99, "Si145–Si146–Ge12": 78}, "imaginary_wavenumber_per_cm": 187, "stiff_vibrations_per_cm": [1352, 2023, 2071, 2130, 2162, 2170], "bonded_neighbours_Å": {"Ge11": "H150 1.71, Ge23 2.42, Ge27 2.43, Ge12 2.54, Si145 2.66", "Ge12": "Ge28 2.47, Ge24 2.47, Ge11 2.54, Si146 2.53", "Si145": "H152 1.49, H151 1.50, H150 1.70, Si146 2.58, Ge11 2.66", "Si146": "H148 1.49, H147 1.51, H149 1.51, Ge12 2.53, Si145 2.58"}, "loewdin_charges_e": {"Ge11": 0.12, "Ge12": 0.0, "Si145": 0.29, "Si146": 0.4, "mean of all atoms": 0.03}, "gap_eV": {"r²SCAN+rVV10": 0.78, "HSE06-D3(BJ)": 1.15}, "dipole_e_Å": -0.14, "other_bonds_since_the_reactants": "Ge11–H150 formed"}, {"state": "the path's end", "is": "a minimum", "energy_eV": -1.94, "lengths_Å": {"Si145–Ge11": 2.38, "Si146–Ge12": 2.37, "Si145–Si146": 4.46}, "stiff_vibrations_per_cm": [2181, 2197, 2207, 2210, 2212, 2218], "bonded_neighbours_Å": {"Ge11": "Si145 2.38, Ge27 2.43, Ge23 2.44, Ge12 2.49", "Ge12": "Si146 2.37, Ge24 2.43, Ge28 2.43, Ge11 2.49", "Si145": "H150 1.49, H151 1.49, H152 1.49, Ge11 2.38", "Si146": "H147 1.48, H148 1.49, H149 1.49, Ge12 2.37"}, "loewdin_charges_e": {"Ge11": -0.03, "Ge12": 0.0, "Si145": 0.43, "Si146": 0.44, "mean of all atoms": 0.03}, "gap_eV": {"r²SCAN+rVV10": 0.79, "HSE06-D3(BJ)": 1.17}, "dipole_e_Å": -0.03}]}, "structures": {"about": "Positions in Å of the reacting groups and the atoms that hold them, with the vacuum along +z. The slab is periodic in its plane, so two bonded atoms may be printed a cell apart. The minima and saddles are r²SCAN+rVV10's.", "the path's start": "Ge11 8.68 7.75 15.20; Ge12 11.11 7.79 15.95; Ge23 7.85 5.67 14.26; Ge24 11.57 5.97 14.30; Ge27 7.83 9.84 14.30; Ge28 11.56 9.59 14.29; Si145 8.33 7.68 18.33; Si146 9.85 6.01 18.95; H147 9.12 4.96 19.70; H148 10.54 5.40 17.79; H149 10.86 6.64 19.85; H150 7.78 7.44 16.91; H151 7.10 7.67 19.16; H152 8.90 9.04 18.31", "the saddle": "Ge11 8.36 7.72 15.34; Ge12 10.87 7.79 15.72; Ge23 7.81 5.63 14.26; Ge24 11.55 5.92 14.24; Ge27 7.83 9.86 14.29; Ge28 11.59 9.66 14.28; Si145 8.62 7.50 17.97; Si146 11.13 6.91 18.08; H147 10.83 7.21 19.53; H148 11.06 5.44 17.86; H149 12.60 7.26 18.08; H150 7.44 7.77 16.78; H151 7.57 6.80 18.78; H152 8.56 8.93 18.38", "the path's end": "Ge11 8.36 7.77 15.54; Ge12 10.86 7.77 15.57; Ge23 7.85 5.73 14.31; Ge24 11.55 5.86 14.23; Ge27 7.86 9.79 14.28; Ge28 11.55 9.67 14.22; Si145 7.53 7.90 17.76; Si146 11.99 7.77 17.65; H147 11.70 9.02 18.41; H148 11.59 6.60 18.46; H149 13.45 7.70 17.38; H150 6.38 8.83 17.80; H151 7.10 6.55 18.23; H152 8.59 8.41 18.67"}, "notes_on_the_results": {"doubts": ["Another proposed path, which might be lower, came to nothing in DFT. A fragment took another site first."]}, "run_times": ["relaxations with the learned potential PET-MAD and D3(BJ) (144 atoms): 31 s on 8 vCPUs (Intel Xeon).", "r²SCAN+rVV10 relaxation in our DFT code, with the learned potential PET-MAD choosing the steps, 8 runs (144 to 152 atoms): 101 to 386 s each on 16 vCPUs (AMD EPYC, Intel Xeon, Intel Xeon 6975P-C).", "r²SCAN+rVV10 single point in our DFT code, with a search for lower electronic states, 11 runs (144 to 152 atoms): 190 to 735 s each on 16 vCPUs (AMD EPYC, AMD EPYC 9755, Intel Xeon).", "search for the step's paths with the learned potential PET-MAD and D3(BJ) (152 atoms): 9,013 s on 16 vCPUs (AMD EPYC).", "r²SCAN+rVV10 relaxation of a molecule in our DFT code, with the learned potential PET-MAD choosing the steps (8 atoms): 16 s on 8 vCPUs (AMD EPYC).", "r²SCAN+rVV10 single point of a molecule in our DFT code, with a search for lower electronic states (8 atoms): 25 s on 8 vCPUs (AMD EPYC).", "r²SCAN+rVV10 search for saddles and their ends in our DFT code, with the learned potential PET-MAD choosing the steps (152 atoms): 4,786 s on 16 vCPUs (AMD EPYC).", "rev-vdW-DF2 single point of a molecule in our DFT code, with a search for lower electronic states (8 atoms): 11 s on 8 vCPUs (AMD EPYC).", "RPBE single point of a molecule in our DFT code, with a search for lower electronic states (8 atoms): 6 s on 8 vCPUs (AMD EPYC).", "HSE06-D3(BJ) single point of a molecule in our DFT code, with a search for lower electronic states (8 atoms): 13 s on 8 vCPUs (AMD EPYC).", "rev-vdW-DF2 single point in our DFT code, with a search for lower electronic states (144 atoms): 157 s on 16 vCPUs (AMD EPYC).", "RPBE single point in our DFT code, with a search for lower electronic states (144 atoms): 191 s on 16 vCPUs (Intel Xeon).", "a run of our DFT code that needed more memory (144 atoms): 476 s on 16 vCPUs (AMD EPYC).", "HSE06-D3(BJ) single point in our DFT code, with a search for lower electronic states (144 atoms): 1,882 s on 32 vCPUs (AMD EPYC 9755).", "rev-vdW-DF2 single points on 3 structures in our DFT code, with a search for lower electronic states (152 atoms): 934 s on 16 vCPUs (Intel Xeon).", "RPBE single points on 3 structures in our DFT code, with a search for lower electronic states (152 atoms): 516 s on 16 vCPUs (AMD EPYC).", "HSE06-D3(BJ) single points on 3 structures in our DFT code, with a search for lower electronic states (152 atoms): 115 s on one H100.", "r²SCAN+rVV10 force constants by finite differences in our DFT code, 4 runs (144 to 152 atoms): 1,139 to 4,080 s each on 16 vCPUs (Intel Xeon).", "r²SCAN+rVV10 force constants by finite differences in our DFT code (8 atoms): 80 s on 8 vCPUs (AMD EPYC).", "search for the lowest product with the learned potential PET-MAD and D3(BJ) (152 atoms): 401 s on 16 vCPUs (AMD EPYC)."]}